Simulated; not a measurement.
{"formula": "Sr2Zn2O2TeS", "space_group": "P3m1", "property": "Bader charges", "method": {"name": "r²SCAN, with Bader's analysis of the density", "program": "our DFT code", "known_error": "In our tests on over 100 crystals, our DFT code's and VASP's mean charges of an element differed by 0.01 e in the median, and by about 0.3 e at most, in perchlorates, where our DFT code's match a calculation with all the electrons."}, "notes": ["Sites are numbered by element in the order of the structure's list, and are given only where an element's atoms differ by 0.05 e or more.", "A Bader charge is not an oxidation state: in a salt it's usually smaller, and in an alloy it also counts how the atoms share the space.", "Our own script averages the atoms' charges, and gives any maximum of the density on a bond between two like atoms of a non-metal or metalloid to those atoms.", "The values leave out spin–orbit coupling.", "The remaining notes are on the crystal's structure and ground state.", "The gap of an oxide of Zn, Cd, In or tetravalent Sn in r²SCAN is often half the real one.", "With spin–orbit coupling a gap in r²SCAN is usually too narrow, so it needn't be nearer the real one than the gap without."], "values": {"mean_charges_e": {"Sr": 1.57, "Zn": 0.89, "O": -1.42, "Te": -0.91, "S": -1.18}, "charges_of_unlike_sites_e": {"Zn1": 1.02, "Zn2": 0.76}, "mean_basin_volumes_Å3": {"Sr": 18.6, "Zn": 14.1, "O": 18.2, "Te": 38.7, "S": 29.8}}, "structure": {"cell": {"a": 4.063, "c": 11.906}, "sites": [["Sr", "1a", 0, 0, 0], ["Sr", "1b", "1/3", "2/3", 0.4688], ["Zn", "1c", "2/3", "1/3", 0.2556], ["Zn", "1c", "2/3", "1/3", 0.7865], ["O", "1c", "2/3", "1/3", 0.4139], ["O", "1c", "2/3", "1/3", 0.9453], ["Te", "1a", 0, 0, 0.6895], ["S", "1b", "1/3", "2/3", 0.1912]], "relaxed_in": "r²SCAN", "starting_structure": "a calculated one from the Open Quantum Materials Database"}, "ground_state": {"method": "r²SCAN", "program": "our DFT code", "energy_above_hull_meV_per_atom": 26, "magnetic_order": "none"}, "run_times": {"this_property": ["Our DFT code, r²SCAN single point with Bader charges (8 atoms, 243 k-points): 11 s on 4 vCPUs (AMD EPYC)."]}}